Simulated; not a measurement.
{"step": "CCHCH2CCCH2CHC* → CCHCH2CCCHCHC* + H*", "face": "Rh(211)", "about": "Part of a network of reactions for the thermal atomic layer deposition of Rh on itself. The slab was cut from the crystal at rev-vdW-DF2's lattice (a = 3.811 Å), and is 8.4 Å thick, with its lowest 50% of atoms held. It has (111) terraces three atoms wide, between (100) steps. In rev-vdW-DF2's tests of this slab with Cl, CO and an adatom, a finer k-mesh than the energies' moved an energy of adsorption by up to 0.02 eV (1.3%), a wider cell (where the site was the same) by 0.006 eV (0.4%), and more held layers by 0.03 eV (1.7%), where the percentages are of those energies' mean size. The clean slab has no moment in rev-vdW-DF2, but r²SCAN+rVV10 has a magnetic state that is 2 meV an atom lower, which isn't used.", "method": "Plane-wave PAW DFT in our DFT code. rev-vdW-DF2 made the structures and vibrations, from starts that learned potentials proposed, and r²SCAN+rVV10, optB88-vdW and RPBE are single points on those structures. optB88-vdW is close kin to rev-vdW-DF2, so their agreement shows little, and RPBE has no dispersion, so it binds large fragments too weakly. A star marks what is adsorbed. Each fragment is alone in its cell on a clean face, where a film that grows is crowded and rough. Energies are electronic, with no zero-point energy unless they say so. The slab is Rh72, with its lowest 36 atoms held, in a cell of 1.07 nm² by 25 Å, with a dipole correction. Its k-mesh is 2×2 shifted for structures and 3×3 for energies, which are extrapolated from a Gaussian smearing of 0.2 eV. Each energy had a search for lower electronic states. rev-vdW-DF2's also tested for a magnet, and the other methods have spin only where it found one. Wavenumbers are with the slab held still, so by the reduced mass the stretch of a bond to one of its atoms is too low, by up to about half where that atom is much the lighter. Reactants and products are each at their lowest found, and apart, from runs that aren't among those timed here. Atoms count as bonded within 1.22 times the sum of their covalent radii plus 0.1 Å, and hollows of different stacking aren't told apart.", "search": "The learned potential PET-MAD began 18 scans and 40 guesses with the bonds half made, and refined the lowest, which it also tried at 24 other places. Another learned potential climbed from 32 copies of the lowest tops. DFT tried 3 of the lowest paths, and a lower one may exist. Moves between sites and conformers are taken to be faster than the step. One calculator jumped between all these structures, which is the likely cause of any warning on its trajectory's energy.", "known_errors": ["Against 15 barriers of small molecules on Ru, Rh, Ir and NiAl, derived from measurements (three are those of functionals that match molecular beams, one of them RPBE), the mean absolute error was 0.41 eV (46% of the mean size) in rev-vdW-DF2, 0.50 (55%) in r²SCAN+rVV10, 0.35 (39%) in optB88-vdW and 0.16 (18%) in RPBE. On average rev-vdW-DF2 put the 7 from the gas 0.56 eV (77%) too low, the 5 splittings on the surface 0.29 eV (31%) too low and the 3 recombinations 0.28 eV (22%) too high. In rev-vdW-DF2, 29 differences between them of over 0.2 eV (0.87 on average) were 58% off, and 86% had the right sign. So rev-vdW-DF2 missed our pass mark (0.2 eV and 25%, with differences under 50% off and 85% right in sign). RPBE met it. Trends between faces are barely tested. No measured case had a halogen, a precursor or a large ligand, or was on Mo or a silicide.", "A random 162 steps were searched again on PET-MAD alone, about three times as hard and from another seed. In rev-vdW-DF2 its top was over 0.1 eV lower (about 14% of a typical barrier) in 24, and that much higher in 11. Only 10 of the lower ones were converged saddles that lead to the products, and those were at most 0.5 eV lower.", "As a test of the program alone, VASP made r²SCAN+rVV10 single points on the same structures for 1099 steps of smaller fragments without spin. Its barriers differed from our DFT code's by a mean 0.004 eV (0.6% of their mean size), and by at most 0.03."], "outcome": "The top is a saddle that was converged on DFT's forces, with a negative curvature along its mode. DFT relaxations from its two sides gave the structures before and after it. Those could stop at 0.05 eV/Å, so either may be a shelf and no true minimum.", "top_above_the_reactants_eV": {"rev-vdW-DF2": 0.56, "r²SCAN+rVV10": 0.53, "optB88-vdW": 0.63, "RPBE": 0.56, "range": "0.10 eV, 18% of their mean size (0.10 eV without RPBE)"}, "reaction_energy_eV": {"rev-vdW-DF2": -0.51, "r²SCAN+rVV10": -0.62, "optB88-vdW": -0.47, "RPBE": -0.52, "range": "0.15 eV, 28% of their mean size (0.15 eV without RPBE)", "signs": "agree"}, "rates": {"about": "By transition-state theory, at kT/h over the highest in free energy of the top and the two sides, with no tunnelling, diffusion or count of equivalent paths. Where two fragments meet, a constant is per site, and is to be multiplied by both coverages. The adsorbate's atoms vibrate harmonically on a rigid slab, with imaginary modes and those under 50 cm⁻¹ raised to that, which understates the entropy of what is loosely bound.", "°C": [200, 300, 400], "forward": {"rev-vdW-DF2_zero_point_change_to_the_top_eV": -0.13, "rev-vdW-DF2_prefactor_over_the_top_at_300_°C_per_s": "1.1e+13", "log10_rate_constant_per_s": {"rev-vdW-DF2": [8.4, 9.3, 9.9], "r²SCAN+rVV10": [8.8, 9.6, 10.1], "optB88-vdW": [7.6, 8.6, 9.3], "RPBE": [8.4, 9.3, 9.9], "range": [1.2, 1.0, 0.8], "range_without_RPBE": [1.2, 1.0, 0.8]}}, "backward": {"rev-vdW-DF2_zero_point_change_to_the_top_eV": -0.02, "rev-vdW-DF2_prefactor_over_the_top_at_300_°C_per_s": "9.5e+12", "log10_rate_constant_per_s": {"rev-vdW-DF2": [1.7, 3.7, 5.1], "r²SCAN+rVV10": [0.9, 3.1, 4.6], "optB88-vdW": [1.3, 3.4, 4.9], "RPBE": [1.6, 3.7, 5.1], "range": [0.8, 0.6, 0.5], "range_without_RPBE": [0.8, 0.6, 0.5]}}}, "in_rev-vdW-DF2": {"apart": {"CCHCH2CCCH2CHC*": "C to 3 Rh; C to 1 Rh (×2); C to 2 Rh (×2); C to 4 Rh", "CCHCH2CCCHCHC*": "C to 3 Rh (×2); C to 1 Rh (×3); C to 2 Rh (×2)", "H*": "H to 2 Rh"}, "along_the_path": {"before": {"eV_against_the_top_on_the_structures_mesh": -0.44, "parting_C4–H6_Å": 1.11, "bonded": "C to 3 Rh; C to 1 Rh (×2); C to 2 Rh (×2); C to 4 Rh"}, "top": {"eV_against_the_top_on_the_structures_mesh": 0.0, "parting_C4–H6_Å": 1.52, "bonded": "C to 3 Rh; C to 1 Rh (×3); H to 1 Rh; C to 2 Rh (×2); C to 4 Rh"}, "after": {"eV_against_the_top_on_the_structures_mesh": -0.94, "parting_C4–H6_Å": 3.67, "bonded": "C to 3 Rh; C to 1 Rh (×3); H to 3 Rh; C to 2 Rh (×2); C to 4 Rh"}}, "at_the_top": {"bonds_to_the_slab_Å": {"C1–Rh(s)": [1.98, 1.99, 2.04], "C2–Rh(s)": [2.22], "C4–Rh(s)": [2.28], "H6–Rh(s)": [1.67], "C7–Rh(s)": [1.99, 2.13], "C8–Rh(s)": [2.06, 2.15], "C12–Rh(s)": [2.24], "C14–Rh(s)": [2.05, 2.09, 2.14, 2.14]}, "own_bonds_Å": {"C1–C2": 1.47, "C2–C4": 1.51, "C4–C7": 1.46, "C7–C8": 1.43, "C8–C9": 1.51, "C9–C12": 1.51, "C12–C14": 1.42}, "bader_charge_e": -1.03, "bader_charges_e": {"C1": -0.33, "C2": -0.08, "C4": -0.02, "C7": -0.2, "C8": -0.16, "C9": 0.06, "C12": -0.07, "C14": -0.38}, "work_function_eV": {"clean": 5.15, "with_it": 4.41}, "d_band_centre_of_the_bonded_atoms_when_clean_eV": -1.77, "largest_move_of_a_slab_atom_Å": 0.23, "wavenumbers_cm-1": "810i 175 211 263 274 284 321 341 343 363 391 452 460 486 503 540 612 632 636 773 800 859 899 920 964 1033 1054 1089 1127 1149 1177 1210 1245 1319 1331 1396 1732 2874 2935 2955 2970 2987", "structure_Å": "C1 0.00 0.00 0.25; C2 -0.44 -1.06 1.16; H3 -1.02 -0.74 2.04; C4 0.55 -2.17 1.44; H5 0.84 -2.26 2.50; H6 -0.35 -3.38 1.63; C7 1.59 -2.52 0.47; C8 2.97 -2.88 0.58; C9 3.53 -3.56 1.81; H10 2.88 -3.40 2.68; H11 4.53 -3.15 2.06; C12 3.68 -5.03 1.50; H13 3.82 -5.70 2.36; C14 4.19 -5.43 0.23; Rh(s) -0.69 -0.61 -1.52; Rh(s) -0.37 1.85 -0.52; Rh(s) 1.77 0.21 -0.61; Rh(s) -1.97 -2.22 0.06; Rh(s) 0.09 -4.00 0.15; Rh(s) 1.43 -2.30 -1.50; Rh(s) 3.50 -3.98 -1.19; Rh(s) 3.88 -1.44 -0.58; Rh(s) 2.09 -5.84 0.14; Rh(s) 5.61 -5.64 -1.29; Rh(s) 4.23 -7.46 -0.01"}}, "run_times": ["a search for a fragment's poses with the learned potential PET-MAD (86 atoms): 688 s on 16 vCPUs (AMD EPYC).", "a search for a step's saddles with the learned potential PET-MAD (86 atoms): 779 s on 16 vCPUs (Intel Xeon).", "rev-vdW-DF2 search for a saddle and its ends in our DFT code, with the learned potential PET-MAD choosing the steps (86 atoms): 929 s on 16 vCPUs (AMD EPYC).", "rev-vdW-DF2 relaxation of a slab in our DFT code (72 atoms): 34 s on 16 vCPUs (AMD EPYC).", "rev-vdW-DF2 single point on a slab in our DFT code, with a search for lower electronic states, 3 runs (72 to 86 atoms): 25 to 876 s each on 16 vCPUs (AMD EPYC, Intel Xeon).", "r²SCAN+rVV10 single point on a slab in our DFT code, with a search for lower electronic states, 2 runs (72 to 86 atoms): 122 to 457 s each on 16 vCPUs (AMD EPYC, Intel Xeon).", "optB88-vdW single point on a slab in our DFT code, with a search for lower electronic states, 2 runs (72 to 86 atoms): 38 to 73 s each on 16 vCPUs (AMD EPYC).", "RPBE single point on a slab in our DFT code, with a search for lower electronic states, 2 runs (72 to 86 atoms): 29 to 99 s each on 16 vCPUs (AMD EPYC, Intel Xeon).", "searches for saddles and their ends with a learned potential, and not DFT (86 atoms): 22 s on one shared H100.", "rev-vdW-DF2 force constants of an adsorbate by finite differences in our DFT code, 3 runs (86 atoms): 444 to 539 s each on 16 vCPUs (AMD EPYC)."]}